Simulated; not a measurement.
{"formula": "Cr", "space_group": "Im-3m", "property": "relaxed structure and ground state", "method": {"name": "BEEF-vdW", "program": "VASP 6.6.1", "in_general": "The crystal is relaxed with density functional theory in VASP, a plane-wave PAW code, using BEEF-vdW, a nonlocal van der Waals functional that was trained on molecules, solids and surfaces, with spin. DFT starts from a learned potential's guess (PET-MAD or PET-OMat) where that lies near the starting structure, and from the starting structure too where the guess goes far. A few collinear magnetic orders are tried wherever a moment survives, and the relaxation keeps the starting symmetry unless such an order lowers it. All this is at 0 K, for perfectly ordered crystals, without zero-point energy, spin–orbit coupling or a Hubbard U. VASP gives the energies, forces and stresses, and our own optimiser moves the atoms and the cell, with the stress corrected for the finite cutoff."}, "values": {"volume_Å3_per_atom": 12.05, "density_g_per_cm3": 7.16, "formation_energy_eV_per_atom": 0.0, "band_gap_eV": 0.0, "magnetic_order": "antiferromagnetic", "net_spin_moment_μB_per_formula_unit": 0.0, "largest_atomic_spin_moment_μB": 1.41}, "structure": {"cell": {"a": 2.889}, "sites": [["Cr", "2a", 0, 0, 0]], "relaxed_in": "BEEF-vdW", "starting_structure": "a measured one from the Crystallography Open Database", "before_relaxation": {"space_group": "Im-3m", "cell": {"a": 2.884}, "sites": [["Cr", "2a", 0, 0, 0]]}}, "measured": ["Measured at an unlisted temperature: a = 2.884 Å (National Bureau of Standards (U.S.), Circular 539, 5, 1955; COD 5000220). The relaxed volume is 0.5% larger."], "notes_on_the_results": {"notes": ["Relaxed Cr: space group Im-3m, 1 atom in the primitive cell, 12.05 Å³ per atom, 7.16 g/cm³", "Neighbours: Cr has 14 Cr (8 at 2.50 and 6 at 2.89 Å).", "Formation energy: 0.000 eV per atom, from antiferromagnetic bcc Cr (space group Im-3m).", "Magnetism: antiferromagnetic, with no net moment. Spins are opposed in all of the Cr–Cr pairs at 2.50 Å and in none at 2.89 Å. The spins form alternating (100) layers, 1.4 Å apart. The moments within atomic spheres, whose radii are about 0.4 of each atom's shortest bond and so grow with it, are Cr ±1.41 μB.", "This is the lowest state found from ten collinear starts. On the structure relaxed from parallel spins, rougher runs with fewer k-points give the states these energies in meV per Cr, by the share of Cr–Cr pairs that are opposed: this order (all at 2.47 Å), −27; no moments, 0. With each relaxed and with the full k-points, this state lies 40 meV per Cr below the state without moments.", "Band gap (BEEF-vdW): none, so it is a metal. Its electrons could fill whole bands, but these overlap the next by at least 1.48 eV. The density of states at the Fermi level, averaged over about 0.1 eV, is 0.27 per eV per atom."]}, "run_times": {"this_calculation": ["VASP, BEEF-vdW single point, 13 runs (light settings): from 10 s (1 atom, 15×15×15 k-mesh) to 91 s (4 atoms, 1,024 k-points, spin-polarised) on 16 vCPUs, summing to 5.9 min.", "The learned potential PET-OMat, finite-difference Hessian to precondition DFT's relaxation, 7 runs: from 8 s (1 atom) to 11 s (2 atoms) on 4 vCPUs (AMD EPYC), summing to 69 s.", "VASP, BEEF-vdW relaxation, 7 runs: from 26 s (1 atom, 16×16×16 k-mesh, 3 steps) to 1.7 min (2 atoms, 4,394 k-points, spin-polarised, 3 steps) on 16 vCPUs (Intel Xeon), summing to 7.1 min.", "VASP, BEEF-vdW single point with band energies (2 atoms, 4,394 k-points, bands at 176 k-points, spin-polarised): 40 s on 16 vCPUs (Intel Xeon).", "Together these used 3.7 vCPU-hours."]}}